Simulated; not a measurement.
{"formula": "Sm2Ti2O5S2", "space_group": "I4/mmm", "property": "relaxed structure and ground state", "method": {"name": "B3LYP", "program": "our DFT code", "in_general": "The crystal is relaxed with density functional theory in our DFT code, a plane-wave PAW code, using B3LYP, a hybrid functional that was fitted to molecules, with a fifth of exact exchange, with spin. DFT starts from a learned potential's guess (PET-MAD or PET-OMat) where that lies near the starting structure, and from the starting structure too where the guess goes far. A few collinear magnetic orders are tried wherever a moment survives, and the relaxation keeps the starting symmetry unless such an order lowers it. All this is at 0 K, for perfectly ordered crystals, without zero-point energy, spin–orbit coupling, a Hubbard U or long-range dispersion forces. Here r²SCAN relaxes each crystal first and searches its magnetic orders. B3LYP then relaxes it again on a coarser k-mesh, and its energy is corrected to the usual mesh by the change that r²SCAN shows between the two. In HSE06, where we tested it, that leaves an error of about 2 meV per atom in an insulator, and up to 20 in a metal. Where both functionals give a crystal no moments and a gap of over 0.15 eV, and r²SCAN shows that the coarser mesh displaces its structure, that is corrected in the same way.", "caveats": ["Sm's empty 4f level may really lie below the conduction band, and narrow the gap.", "Holding 4f in the core can leave false steps in formation energy against La and Lu, which keep it in the valence. We haven't measured them in B3LYP. A frozen 4f shell overstates the lanthanides' contraction. In our r²SCAN tests against measured cells, insulators' volumes were typically 2% too large with Pr or Nd and 1 to 2% too small with Dy to Tm, against 0.5% too large with Y, La or Lu.", "Our PAW files hold the 4f electrons of Sm in the core, as those of a trivalent ion, so its 4f moments and levels are left out unless a method treats that shell by name."]}, "notes": ["Sm is calculated as trivalent, with its 4f electrons held in the core, so their moment and levels are left out. Its PAW file is pslibrary's, regenerated by Quantum ESPRESSO 7.5's atomic code with an added f projector that was set by agreement with VASP."], "structure": {"cell": {"a": 3.83, "c": 23.525}, "sites": [["Sm", "4e", 0, 0, 0.3355], ["Ti", "4e", 0, 0, 0.0763], ["O", "2a", 0, 0, 0], ["O", "8g", 0, 0.5, 0.096], ["S", "4e", 0, 0, 0.2031]], "relaxed_in": "B3LYP", "starting_structure": "a measured one from the Crystallography Open Database", "before_relaxation": {"space_group": "I4/mmm", "cell": {"a": 3.819, "c": 22.964}, "sites": [["Sm", "4e", 0, 0, 0.3338], ["Ti", "4e", 0, 0, 0.0781], ["O", "2a", 0, 0, 0], ["O", "8g", 0, 0.5, 0.0975], ["S", "4e", 0, 0, 0.2037]]}}, "values": {"volume_Å3_per_atom": 15.69, "density_g_per_cm3": 5.2, "band_gap_eV": 2.26, "least_direct_gap_eV": 2.26, "magnetic_order_without_4f_moments": "none"}, "measured": ["Measured at an unlisted temperature: a = 3.819 Å and c = 22.964 Å (C. R. Acad. Sci. Paris, T. 1, Serie II 2, 93, 1999; COD 1009075). The relaxed volume is 3.0% larger. In the measured cell, the relaxed fractional coordinates put every atom within 0.05 Å of its measured place."], "notes_on_the_results": {"notes": ["Relaxed Sm₂Ti₂O₅S₂: space group I4/mmm, 11 atoms in the primitive cell, 15.69 Å³ per atom, 5.20 g/cm³", "Neighbours: Sm has 4 O at 2.50 Å and 5 S (4 at 2.86 and 1 at 3.12 Å). Ti has 5 O (1 at 1.80 and 4 at 1.97 Å) and 1 S at 2.98 Å. O1 has 2 Ti at 1.80 Å (180° apart). O2 has 2 Ti at 1.97 Å (153° apart) and 2 Sm at 2.50 Å. S has 5 Sm (4 at 2.86 and 1 at 3.12 Å) and 1 Ti at 2.98 Å. The shortest Sm–Ti distance is 3.41 Å, Ti–Ti 3.59 Å and Sm–Sm 3.83 Å.", "Formation energy: −3.188 eV per atom, from rhombohedral Sm (space group R-3m), hcp Ti (space group P6_3/mmc), O₂ molecules and orthorhombic S₈ (space group Fddd).", "Holding 4f in the core can leave false steps in formation energy against La and Lu, which keep it in the valence. We haven't measured them in B3LYP. A frozen 4f shell overstates the lanthanides' contraction. In our r²SCAN tests against measured cells, insulators' volumes were typically 2% too large with Pr or Nd and 1 to 2% too small with Dy to Tm, against 0.5% too large with Y, La or Lu. Sm's empty 4f level may really lie below the conduction band, and narrow the gap.", "Magnetism: no moments. Sm's 4f moment is left out, since its 4f electrons are held in the core.", "r²SCAN had relaxed the crystal to 15.31 Å³ per atom.", "Band gap (B3LYP): 2.26 eV, direct, at Γ. On this structure r²SCAN's gap is 1.17 eV, and direct."]}, "run_times": {"this_calculation": ["Our DFT code, r²SCAN single point, 4 runs (11 atoms): from 5 s (49 k-points) to 16 s (392 k-points) on 4 vCPUs (Intel Xeon), summing to 51 s.", "Our DFT code, r²SCAN relaxation (11 atoms, 49 k-points, 6 steps): 27 s on 4 vCPUs (Intel Xeon).", "Our DFT code, B3LYP relaxation (11 atoms, 49 k-points, 7 steps): 2.3 min on 16 vCPUs (AMD EPYC).", "Our DFT code, r²SCAN single point with band energies, 2 runs (11 atoms, 49 k-points): 5 s (bands at 3 k-points) and 10 s (bands at 48 k-points) on 4 vCPUs (Intel Xeon).", "Our DFT code, B3LYP single point with band energies (11 atoms, 147 k-points, bands at 2 k-points): 54 s on 16 vCPUs (AMD EPYC).", "Together these used 57 vCPU-minutes."]}}